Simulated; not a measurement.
{"material": "amorphous SiO₂/largely crystalline HfO₂ with an oxide layer of 50% Al and 50% Tc", "family": "dipole layers between amorphous silica and largely crystalline hafnia", "design": {"dopant": "Tc", "codopant": "Al", "share": 50}, "added_cations_1e14_per_cm2": {"Al": 3.63, "Tc": 3.63}, "method": "Learned potentials made this structure. NEP89 quenched the two films, and PET-MAD relaxed them, and then, with every mass set to 25 u, melted the middle of the stack at 5000 K, held it at 3200 K for 4.5 ps, cooled it to 1400 K in 9 ps and then to 100 K, and relaxed it. r²SCAN at 500 eV (PAW, Γ point, dipole correction) then relaxed it for up to 12 steps, towards 0.12 eV/Å. Atoms tagged 0 stayed where the potentials put them, and those tagged 2 moved as one body. The undoped stacks' and crystalline oxides' values were calculated beforehand in the DFT code, with the same PAW files. A threshold shift is the vacuum step of a blank, which is the same stack with a layer of HfO₂, less this stack's. In trials with Tc alone, no chain of bonds joined the silica to the hafnia in 8 of 11 cells. The shift of such a cell is that of two separate faces with the oxide between them, and not of a bonded gate stack.", "check_against_measurements": "This method missed its check: for six elements, differences between mean shifts were 0.32 V off, where 0.25 was allowed and predicting no change gives 0.44. That supports a large change's direction, and not its size. The other quantities are unchecked. Measured with Al alone, in other stacks: +40 mV for each 10¹⁴/cm² (Suarez-Segovia et al., IEEE Electron Device Letters), and +0.12 V for 0.56 nm of its oxide (Zheng et al., IEEE Transactions on Electron Devices, 2022). No measured shift was compared for Tc.", "limits": "There is no silicon channel, gate metal or fixed charge, and the layer was put at the interface by hand. The potentials have no explicit long-range electrostatics. PET-MAD's energies favour large dipoles more than r²SCAN's do, so it probably exaggerates differences between layers. The slab's free faces can set its gap. The melt's height is fixed by an assumed volume for each oxide, which the added thickness mostly repeats.", "note": "This is one small glass. Its step scatters from glass to glass by 0.6 to 1.2 V, depending on the layer, so only the mean of many is a prediction. A state's shares are as the DFT code divides it among the atoms, and another division would give other shares.", "zero_of_the_shifts": "The blank only adds HfO₂ to HfO₂, which should shift nothing, yet its vacuum step lies 0.26 ± 0.05 V from that of the stack with no layer, for an unknown cause. So the zero of these shifts is unsure by about that much, and those from the blank were mostly more negative than the measured ones.", "r2SCAN": {"vacuum_step_hafnia_less_silica_eV": -1.954, "slab_gap_eV": 0.48, "highest_filled_state_shares": {"O": 0.95, "Si": 0.01, "Hf": 0.01, "Al": 0.03, "Tc": 0.0}, "lowest_empty_state_shares": {"O": 0.49, "Si": 0.0, "Hf": 0.01, "Al": 0.02, "Tc": 0.49}, "threshold_shift_V": 0.852, "largest_force_left_eV_per_angstrom": 0.44, "dopants": {"Al": {"effective_coordination_number": 3.84, "oxygen_bond_angstrom": 1.762, "share_of_its_oxygens_on_Si": 0.38, "share_of_its_oxygens_on_Hf": 0.31}, "Tc": {"effective_coordination_number": 3.89, "oxygen_bond_angstrom": 1.715, "share_of_its_oxygens_on_Si": 0.06, "share_of_its_oxygens_on_Hf": 0.25}}, "Si_O_Si_bridges": 46, "oxygens_on_one_Si": 5, "O_O_bonds": 0}, "structure_from_the_learned_potentials": {"cell_angstrom": [10.5, 10.5, 30.0], "elements": "O Si O Si O O Si Si O Si O Si O O O O Si O O O O Si Si O O O Si O O O O O Si O O O O Si O O O O Si O O Si Si Si O O O Si O O Si O O O O O O Si Si O O O O O Si Si Si Si O O O O O Hf O Hf O Hf O O O O Hf O O O Hf O O O Hf Hf O O O O O Hf O O O Hf O O O O O Hf Hf Hf Hf Hf Hf O O Hf O O O O Hf Hf O Hf O O Hf O Hf O O O O Hf Hf Hf O O O O O O Al Tc O Tc O O O O O Al O O O Tc Al O Al O O O O O Tc O O O", "tags": "1100011110000011101010000110011010101000100101000000110010011111111111001212111211112212122112111112212212221221121221222122121222221111221212111111111111111111111111111111", "positions_angstrom": [[7.123, 8.91, 19.441], [6.772, 2.633, 11.104], [5.775, 4.204, 5.403], [0.482, 7.724, 6.046], [7.397, 4.171, 7.413], [3.744, 4.775, 11.127], [5.748, 10.412, 10.646], [4.344, 8.377, 12.302], [6.329, 4.042, 11.686], [7.151, 4.893, 5.966], [1.87, 5.605, 8.281], [2.647, 4.184, 8.292], [4.549, 8.046, 6.304], [10.038, 4.964, 7.277], [6.925, 2.643, 9.478], [7.78, 5.27, 9.627], [6.634, 6.405, 9.526], [0.224, 9.252, 5.502], [7.595, 7.716, 9.587], [6.677, 8.81, 7.417], [5.813, 1.345, 11.402], [1.114, 0.074, 5.954], [10.056, 5.0, 5.646], [2.691, 8.866, 8.207], [0.391, 0.531, 7.322], [4.565, 4.361, 13.328], [3.322, 3.863, 12.419], [0.072, 7.45, 7.622], [1.223, 1.496, 5.173], [10.246, 6.152, 9.802], [2.377, 3.22, 9.667], [8.544, 4.627, 5.142], [3.096, 9.608, 9.695], [0.797, 4.043, 5.166], [3.138, 2.262, 11.931], [3.434, 2.932, 5.457], [7.07, 10.268, 9.732], [5.918, 7.465, 6.935], [4.088, 4.281, 7.556], [10.306, 6.548, 5.164], [4.543, 6.817, 12.709], [8.363, 1.619, 7.507], [0.286, 5.98, 8.302], [0.608, 2.099, 11.624], [2.669, 10.062, 6.008], [9.434, 5.41, 13.6], [9.507, 0.617, 8.13], [7.537, 9.067, 8.762], [5.611, 6.534, 8.227], [2.092, 7.518, 5.994], [8.942, 9.605, 8.234], [4.738, 3.371, 6.36], [8.294, 2.14, 11.639], [9.852, 1.188, 9.607], [7.131, 2.637, 7.897], [1.788, 3.089, 7.419], [8.909, 5.628, 12.062], [5.706, 2.26, 7.13], [6.842, 6.506, 5.998], [8.381, 0.572, 18.217], [4.556, 10.29, 9.531], [9.639, 2.254, 10.768], [5.084, 5.344, 11.959], [5.763, 6.312, 10.813], [1.916, 4.187, 13.103], [3.182, 8.667, 11.058], [5.638, 9.172, 11.665], [2.159, 0.46, 10.054], [2.168, 1.966, 10.67], [9.117, 5.232, 10.506], [1.808, 2.898, 5.782], [3.081, 8.616, 6.642], [0.3, 7.843, 18.966], [1.893, 8.908, 24.854], [7.556, 2.987, 20.008], [5.394, 8.906, 24.85], [8.643, 8.111, 17.091], [0.177, 6.589, 20.656], [8.934, 7.744, 20.603], [3.644, 2.508, 24.416], [1.967, 2.475, 20.987], [3.65, 1.259, 20.654], [5.723, 0.863, 18.763], [3.479, 7.212, 15.671], [3.646, 3.978, 23.025], [7.146, 3.977, 23.034], [5.735, 4.148, 19.657], [1.902, 6.465, 24.799], [1.946, 7.769, 20.978], [0.143, 3.981, 23.038], [7.143, 2.504, 24.421], [10.376, 2.789, 19.617], [5.348, 10.499, 21.215], [8.893, 6.464, 24.806], [3.607, 6.509, 20.751], [0.183, 1.204, 20.741], [3.002, 7.479, 18.553], [6.447, 7.854, 15.109], [1.84, 5.219, 21.163], [1.897, 3.656, 24.846], [7.148, 1.252, 22.835], [5.239, 9.364, 18.729], [3.652, 6.506, 22.84], [0.136, 1.255, 22.84], [1.378, 9.067, 14.242], [5.396, 5.095, 23.322], [0.141, 9.226, 23.04], [7.146, 6.504, 22.844], [7.267, 5.603, 19.342], [3.642, 9.226, 23.034], [8.892, 3.655, 24.854], [8.991, 4.275, 19.367], [1.894, 3.832, 19.535], [3.645, 7.757, 24.427], [1.777, 9.122, 19.527], [0.143, 7.76, 24.434], [8.894, 5.096, 23.33], [1.856, 10.47, 21.182], [5.395, 1.212, 24.786], [7.144, 7.756, 24.43], [3.642, 1.251, 22.834], [8.802, 0.413, 21.121], [7.146, 9.224, 23.036], [5.395, 6.462, 24.8], [9.07, 8.95, 18.769], [0.142, 2.508, 24.424], [5.249, 2.567, 20.857], [5.395, 10.34, 23.317], [0.146, 6.507, 22.848], [8.892, 8.907, 24.858], [1.892, 10.343, 23.323], [5.391, 3.654, 24.847], [6.995, 7.082, 20.68], [0.284, 6.504, 13.588], [5.595, 3.488, 17.858], [9.143, 5.179, 21.179], [1.892, 1.216, 24.791], [8.892, 10.344, 23.324], [6.917, 1.173, 20.624], [1.897, 5.097, 23.324], [3.319, 2.338, 18.886], [8.89, 1.213, 24.797], [0.19, 10.351, 19.22], [5.465, 5.543, 21.26], [5.194, 6.112, 17.446], [9.846, 3.868, 13.776], [0.742, 2.988, 13.288], [1.96, 1.504, 16.129], [1.377, 1.764, 14.481], [0.098, 8.297, 13.499], [0.308, 5.211, 19.1], [5.07, 7.8, 20.196], [9.136, 8.644, 14.382], [6.744, 1.607, 16.202], [4.113, 9.092, 13.752], [8.055, 7.548, 15.507], [10.452, 8.863, 11.935], [9.417, 1.274, 15.738], [1.234, 2.63, 17.157], [3.561, 6.417, 17.198], [4.724, 2.025, 17.788], [2.63, 4.998, 17.086], [4.885, 8.496, 15.203], [3.717, 4.927, 19.503], [4.854, 9.168, 16.865], [3.71, 1.662, 16.298], [8.575, 6.01, 14.795], [9.753, 3.764, 10.26], [8.284, 1.728, 16.893], [1.571, 10.468, 16.688], [8.626, 3.368, 17.42], [3.456, 10.174, 19.24]]}, "structure_after_r2SCAN": {"cell_angstrom": [10.5, 10.5, 30.0], "elements": "O Si O Si O O Si Si O Si O Si O O O O Si O O O O Si Si O O O Si O O O O O Si O O O O Si O O O O Si O O Si Si Si O O O Si O O Si O O O O O O Si Si O O O O O Si Si Si Si O O O O O Hf O Hf O Hf O O O O Hf O O O Hf O O O Hf Hf O O O O O Hf O O O Hf O O O O O Hf Hf Hf Hf Hf Hf O O Hf O O O O Hf Hf O Hf O O Hf O Hf O O O O Hf Hf Hf O O O O O O Al Tc O Tc O O O O O Al O O O Tc Al O Al O O O O O Tc O O O", "tags": "1100011110000011101010000110011010101000100101000000110010011111111111001212111211112212122112111112212212221221121221222122121222221111221212111111111111111111111111111111", "positions_angstrom": [[6.435, 8.118, 19.022], [6.743, 2.621, 11.086], [5.775, 4.204, 5.403], [0.482, 7.724, 6.046], [7.397, 4.171, 7.413], [3.517, 4.768, 11.4], [5.721, 10.402, 10.642], [4.176, 8.377, 12.182], [6.19, 4.005, 11.627], [7.151, 4.893, 5.966], [1.87, 5.605, 8.281], [2.647, 4.184, 8.292], [4.549, 8.046, 6.304], [10.038, 4.964, 7.277], [6.896, 2.621, 9.47], [7.677, 5.279, 9.597], [6.548, 6.421, 9.562], [0.224, 9.252, 5.502], [7.5, 7.737, 9.644], [6.677, 8.81, 7.417], [5.831, 1.313, 11.424], [1.114, 0.074, 5.954], [10.056, 5.0, 5.646], [2.691, 8.866, 8.207], [0.391, 0.531, 7.322], [4.626, 4.347, 13.444], [3.336, 3.738, 12.666], [0.072, 7.45, 7.622], [1.223, 1.496, 5.173], [10.205, 6.124, 9.789], [2.483, 3.239, 9.66], [8.544, 4.627, 5.142], [3.063, 9.642, 9.638], [0.797, 4.043, 5.166], [3.158, 2.215, 11.948], [3.434, 2.932, 5.457], [7.049, 10.253, 9.745], [5.918, 7.465, 6.935], [4.088, 4.281, 7.556], [10.306, 6.548, 5.164], [4.463, 6.831, 12.747], [8.363, 1.619, 7.507], [0.286, 5.98, 8.302], [0.63, 2.213, 11.497], [2.669, 10.062, 6.008], [9.319, 5.17, 13.475], [9.507, 0.617, 8.13], [7.537, 9.067, 8.762], [5.611, 6.534, 8.227], [2.092, 7.518, 5.994], [8.942, 9.605, 8.234], [4.738, 3.371, 6.36], [8.3, 2.217, 11.601], [9.834, 1.111, 9.632], [7.131, 2.637, 7.897], [1.788, 3.089, 7.419], [8.811, 5.413, 11.949], [5.706, 2.26, 7.13], [6.842, 6.506, 5.998], [7.654, -0.067, 17.924], [4.531, 10.319, 9.528], [9.624, 2.275, 10.682], [4.989, 5.295, 12.0], [5.581, 6.26, 10.787], [2.036, 3.765, 13.595], [3.092, 8.613, 10.925], [5.513, 9.17, 11.66], [2.154, 0.494, 10.036], [2.215, 1.999, 10.649], [9.054, 5.163, 10.378], [1.808, 2.898, 5.782], [3.081, 8.616, 6.642], [-0.418, 7.075, 18.536], [1.204, 8.042, 24.297], [6.881, 2.168, 19.488], [4.704, 8.04, 24.293], [8.142, 7.793, 16.72], [-0.506, 5.758, 20.129], [8.247, 6.918, 20.185], [2.955, 1.643, 23.859], [1.29, 1.637, 20.431], [2.981, 0.417, 20.114], [5.053, -0.018, 18.184], [2.906, 6.513, 14.964], [2.957, 3.112, 22.468], [6.456, 3.111, 22.477], [5.054, 3.308, 19.099], [1.213, 5.599, 24.241], [1.284, 6.913, 20.46], [-0.546, 3.115, 22.48], [6.454, 1.638, 23.863], [9.681, 1.988, 19.103], [4.665, 9.657, 20.646], [8.204, 5.598, 24.248], [2.914, 5.64, 20.187], [-0.465, 0.405, 20.204], [2.341, 6.706, 18.032], [6.142, 7.523, 14.682], [1.146, 4.364, 20.613], [1.208, 2.791, 24.289], [6.458, 0.386, 22.277], [4.555, 8.474, 18.282], [2.963, 5.64, 22.283], [-0.553, 0.389, 22.282], [1.07, 9.01, 13.566], [4.707, 4.23, 22.765], [-0.548, 8.361, 22.483], [6.457, 5.639, 22.286], [6.582, 4.785, 18.784], [2.953, 8.36, 22.476], [8.202, 2.79, 24.297], [8.3, 3.467, 18.823], [1.206, 2.999, 18.98], [2.956, 6.892, 23.87], [1.13, 8.278, 19.012], [-0.546, 6.894, 23.876], [8.204, 4.23, 22.773], [1.187, 9.624, 20.651], [4.706, 0.346, 24.229], [6.455, 6.891, 23.873], [2.953, 0.386, 22.277], [8.154, -0.508, 20.532], [6.457, 8.358, 22.478], [4.706, 5.596, 24.242], [8.428, 8.32, 18.509], [-0.547, 1.642, 23.867], [4.59, 1.704, 20.284], [4.705, 9.474, 22.76], [-0.544, 5.641, 22.291], [8.202, 8.042, 24.301], [1.203, 9.478, 22.766], [4.702, 2.788, 24.29], [6.331, 6.23, 20.163], [0.146, 6.28, 13.463], [4.967, 2.623, 17.304], [8.436, 4.341, 20.633], [1.203, 0.35, 24.234], [8.203, 9.478, 22.766], [6.258, 0.318, 20.01], [1.208, 4.231, 22.767], [2.682, 1.508, 18.361], [8.201, 0.348, 24.24], [-0.39, 9.611, 18.664], [4.774, 4.677, 20.704], [4.509, 5.264, 16.848], [9.796, 3.664, 13.657], [0.694, 2.788, 13.256], [1.339, 0.754, 15.71], [0.813, 1.19, 14.094], [-0.197, 8.019, 13.101], [-0.383, 4.406, 18.552], [4.39, 6.943, 19.712], [8.89, 8.321, 14.069], [6.178, 0.7, 15.647], [3.748, 8.966, 13.628], [7.714, 7.246, 15.132], [9.955, 8.344, 11.499], [8.895, 0.406, 15.435], [0.7, 1.916, 16.77], [2.955, 5.808, 16.542], [4.079, 1.179, 17.282], [1.916, 4.477, 16.473], [4.454, 7.718, 14.663], [3.02, 4.065, 18.941], [4.21, 7.989, 16.467], [3.087, 0.816, 15.796], [8.354, 5.711, 14.602], [9.679, 3.715, 10.004], [7.645, 0.903, 16.443], [0.861, 9.727, 16.195], [7.922, 2.575, 16.872], [2.779, 9.365, 18.683]]}, "run_times": ["melt and quench of 2 cells with the learned potential PET-MAD, 64 runs (172 atoms): 3,551 to 6,414 s each on 4 vCPUs (AMD EPYC, Intel Xeon).", "r²SCAN relaxation, 128 runs (172 atoms): 168 to 1,793 s each on 16 vCPUs (AMD EPYC, Intel Xeon).", "HSE06 single point, 2 runs (172 atoms): 1,101 to 1,253 s each on 16 vCPUs (AMD EPYC, Intel Xeon)."]}